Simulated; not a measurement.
{"formula": "Fr2ScInF6", "space_group": "Fm-3m", "property": "band gap", "method": {"name": "HSE06, without phonons or spin–orbit coupling, but for the values that name the coupling", "program": "dft"}, "notes": ["HSE06's band edges were sought on its k-mesh, at points where the ground state's bands lie at or near their edges, and where its own levels pointed to a narrower gap. So a place that symmetry doesn't fix is usually taken from those bands, and is only rough.", "The change that spin–orbit coupling makes to the gap is from HSE06 made self-consistent with it.", "Coordinates of k are in the reciprocal axes of the conventional cell.", "The remaining notes are on the crystal's structure and ground state.", "Nearly all the compounds of Fr from which the hull is built are copies of like elements' compounds, so a missing competing phase is likelier than usual."], "values": {"band_gap_eV": 5.03, "gap_type": "indirect", "valence_top_at": "L", "conduction_bottom_at": "near k = (0.53, 0, 0)", "least_direct_gap_eV": 5.29, "least_direct_gap_at": "near k = (0.53, 0, 0)", "band_gap_with_spin_orbit_eV": 5.0, "least_direct_gap_with_spin_orbit_eV": 5.26}, "structure": {"cell": {"a": 9.396}, "sites": [["Fr", "8c", 0.25, 0.25, 0.25], ["Sc", "4a", 0, 0, 0], ["In", "4b", 0.5, 0.5, 0.5], ["F", "24e", 0.2155, 0, 0]], "relaxed_in": "r²SCAN", "starting_structure": "a guess, made by putting other elements into another crystal's structure, with its cell estimated from like compounds, by learned potentials and a fit to DFT's volumes"}, "ground_state": {"method": "r²SCAN", "program": "dft", "energy_above_hull_meV_per_atom": 26, "band_gap_eV": 4.38, "band_gap_with_spin_orbit_eV": 4.35, "magnetic_order": "none"}, "notes_on_the_results": {"on_the_method": {"known_error": "In our tests on ten ionic halides to which it gave 4 to 6 eV, HSE06 was 1.1 to 2.6 eV narrower than the measured band gap."}}, "run_times": {"this_property": ["HSE06 single point with band energies, 2 runs (10 atoms): 12 s (3×3×3 k-mesh, bands at 5 k-points) and 15 s (16 k-points, bands at 2 k-points) on 16 vCPUs (Intel Xeon).", "HSE06+SOC single point with band energies (10 atoms, 16 k-points, bands at 2 k-points): 3.2 min on 32 vCPUs (Intel Xeon).", "Together these used 1.8 vCPU-hours."]}}